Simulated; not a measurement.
{"property": "hyperfine couplings of a paramagnetic defect, as ESR and ENDOR would see them", "host": "orthorhombic Si₂N₂O", "formula": "Si2N2O", "defect": "P on a site of Si next to P on a site of Si", "symbol": "P_Si–P_Si", "charge": -1, "spin_S": "1/2", "method": "Every coupling is calculated by DFT, and not measured, in the plane-wave PAW program VASP 6.6.1 (a patched build), with the tensors as in Szász, Hornos, Marsman and Gali (Phys. Rev. B 88, 075202). Each is under its method's name: the screened hybrid HSE06; DD-PBE0, an unscreened hybrid with a share of 1/ε∞ = 0.311 of exact exchange (with ε∞ from r²SCAN in our DFT code); the meta-GGA r²SCAN; or the GGA PBEsol. With less exact exchange a trapped carrier tends to spread further. The cell has 160 sites, on r²SCAN's lattice from our DFT code, with the Γ point alone, a cutoff of 400 eV and the PAW files N, O, P_GW and Si_GW. The starting structure and the spin came from an earlier search over sites, shapes and spins, in r²SCAN and HSE06 in our DFT code. HSE06 relaxed it at that spin, aiming at forces under 0.05 eV/Å. Each method was then made self-consistent at that one structure and spin, from HSE06's orbitals. The contact term includes VASP's perturbative term for the core's polarisation at N and O, which VASP finds with a GGA's potential in every method. It leaves out the frozen core's polarisation at P and Si. The calculation is scalar-relativistic, with no spin–orbit coupling, and so has no g shift and no orbital term. It has no vibrations either. Nuclear spins, moments and abundances are from EasySpin's table, after Stone (IAEA INDC(NDS)-0658 and 0650).", "lab_check": "For nuclei other than transition-metal guests' own, the method passed its check against 73 measured couplings of 45 centres: HSE06's median error in a coupling's size was 7%, with 65 within 30%. DD-PBE0's was 7%, r²SCAN's 10% and PBEsol's 19%. HSE06's median error in 16 measured quadrupole couplings' sizes was 8%, and 58 of 71 centres had the point group of their source's model. Signs weren't checked, and many of the measured values were read from abstracts or from others' tables. Another 8 measured centres have no finished calculation.", "known_error": "In tests in HSE06 on a few centres, the largest coupling of the atom with the most spin changed by up to 7% in a cell twice as large (5 centres, in SiC, AlN, Si₃N₄ and HfO₂), by up to 3% with a higher cutoff and finer grids (9 centres), and by under 1% when relaxed further (10). In the first two of those tests, weaker couplings changed by up to 11% and 6%. All of those were at the Γ point. For five more centres in smaller cells of InGaZnO₄, In₂O₃ and ZnO, three of them at a mean-value point, the higher cutoff and finer grids changed none by over 4%. In narrower gaps the spin reaches further, and the errors are larger: for Se⁺ in Si, in PBEsol, 512 sites on a mesh changed the nearest Si's coupling by about 20%, and a weaker one by over a factor of two. Each PAW file was tested on a few small radicals or free ions, against all-electron X2C in PySCF in the same functional, with the coupling's operator by our own code. Each isotope below has VASP's error in a for the worst test with s-like spin, and for the worst with pure p or d spin, whose a comes from polarisation alone, where there was such a test. Those errors are percentages of the all-electron HSE06 value, and a positive one lies on the side away from zero. With p or d spin, much of r²SCAN's and PBEsol's difference from HSE06 in a is this error in the core's treatment, so b and the atoms' spins compare the functionals more fairly. The field gradients weren't tested in that way. Quadrupole couplings of B, Zn, Ga, Ge and In may be somewhat off. Searching 61 defects again, with three times the random moves, found a lower state at 7 of their 183 stable charges (4%).", "definitions": "Couplings are for H = S·A·I, with the state's whole spin S, and include the sign of the isotope's magnetic moment. The isotropic part a is the contact term. The axial part b is half of the dipolar principal value of largest size, so an axial tensor has a + 2b along its axis and a − b across it. At g = 2, 28.0 MHz splits a line by 1 mT. Vzz is the electric field gradient's principal value of largest size, and η is |Vxx − Vyy|/|Vzz|. In the methods other than HSE06, b and Vzz are from the principal values whose axes lie nearest to HSE06's. An atom's spin is the net spin, in electrons, of all the space that is nearer to it than to any other atom, so a vacancy's is shared among its neighbours. The parts by angular momentum are those within its PAW sphere, which misses much of a diffuse orbital and can take in some of a neighbour's. Places are in Å from the defect's middle. They and the axes are in the Cartesian frame of the primitive cell below. A small v is a vacancy.", "notes": ["In the search this charge was never the lowest, at any Fermi level in the gap, so it would be seen only out of equilibrium, as after light or irradiation."], "structure_in_HSE06": {"in_words": "One P lies between the sites, with 1 O at 1.62 Å and 1 N at 1.73 Å. One P lies on a 4-fold site of Si, with 3 N at 1.53 to 1.69 Å and 1 O at 1.59 Å. A 4-fold site of Si is empty, 1.85 Å from the P and 3.03 Å from the P. Those two atoms are 4.84 Å apart.", "atoms_as_element_x_y_z_spin": ["P 1.04 1.95 0.26 0.68", "P -1.15 -2.35 -0.12 0.00", "N -0.37 -1.27 0.63 0.00", "O -2.71 -2.12 0.02 0.00", "O 1.72 0.48 0.29 0.09", "N -0.80 -2.49 -1.73 0.00", "N -0.90 -3.88 0.57 0.00", "N -0.64 1.78 0.63 0.07", "N -0.15 0.35 -1.95 0.02"]}, "spin_on_all_atoms_by_element": {"HSE06": {"N": 0.12, "O": 0.14, "P": 0.68, "Si": 0.05}, "DD-PBE0": {"N": 0.12, "O": 0.14, "P": 0.69, "Si": 0.05}, "r²SCAN": {"N": 0.13, "O": 0.15, "P": 0.68, "Si": 0.05}, "PBEsol": {"N": 0.14, "O": 0.15, "P": 0.64, "Si": 0.06}}, "isotopes": {"³¹P": {"I": "1/2", "γ/2π_MHz/T": 17.251, "natural_abundance_percent": 100.0, "tests_on_radicals": {"with s-like spin": {"all_electron_a_in_HSE06_MHz": 1159, "VASP's_error_percent": {"HSE06": 2, "r²SCAN": -4, "PBEsol": 3}}, "with pure p spin": {"all_electron_a_in_HSE06_MHz": 131, "VASP's_error_percent": {"HSE06": 14, "r²SCAN": -21, "PBEsol": 31}}, "VASP's_error_in_b_in_HSE06_percent": -1}}, "²⁹Si": {"I": "1/2", "γ/2π_MHz/T": -8.465, "natural_abundance_percent": 4.6832, "tests_on_radicals": {"with s-like spin": {"all_electron_a_in_HSE06_MHz": -416, "VASP's_error_percent": {"HSE06": 1, "r²SCAN": -5, "PBEsol": 2}}, "with pure p spin": {"all_electron_a_in_HSE06_MHz": -145, "VASP's_error_percent": {"HSE06": 3, "r²SCAN": -15, "PBEsol": 8}}, "VASP's_error_in_b_in_HSE06_percent": -1}}, "¹⁷O": {"I": "5/2", "γ/2π_MHz/T": -5.774, "Q_barn": -0.0256, "natural_abundance_percent": 0.038, "tests_on_radicals": {"with s-like spin": {"all_electron_a_in_HSE06_MHz": -275, "VASP's_error_percent": {"HSE06": 3, "r²SCAN": 15, "PBEsol": 6}}, "with pure p spin": {"all_electron_a_in_HSE06_MHz": -58.8, "VASP's_error_percent": {"HSE06": 5, "r²SCAN": 69, "PBEsol": 19}}, "VASP's_error_in_b_in_HSE06_percent": 2}}, "¹⁴N": {"I": "1", "γ/2π_MHz/T": 3.078, "Q_barn": 0.02044, "natural_abundance_percent": 99.632, "tests_on_radicals": {"with s-like spin": {"all_electron_a_in_HSE06_MHz": 127, "VASP's_error_percent": {"HSE06": 2, "r²SCAN": 13, "PBEsol": 5}}, "with pure p spin": {"all_electron_a_in_HSE06_MHz": 26.2, "VASP's_error_percent": {"HSE06": 6, "r²SCAN": 67, "PBEsol": 22}}, "VASP's_error_in_b_in_HSE06_percent": 3}}}, "about_the_shells": "No symmetry was imposed on the runs. The approximate point group has those of the crystal's operations that keep the nearby atoms within 0.07 Å (0.2 Å in a flexible network, if its bonds match), and the main spins and their couplings within 15%, in HSE06 or on a mesh if one was run. Spins and tensors are averaged over it, since the supercell and its k-point often have less symmetry than the defect. Where they split like nuclei by more than that, the group found is too low. A shell is the nuclei of one element that lie about as far from the defect's middle and whose principal values match within about 5% of the largest, by symmetry or by chance. Its values are their mean, and its place, neighbours and axis are those of one of them. Only the defect's own atoms, those with the most spin and the most strongly coupled are given, and none that lies nearly as close to the defect's image in the next cell. The values are for one frozen structure, whose spin can be gathered on fewer atoms than ESR finds. A real centre that hops or tunnels between like distortions shows their average, and one on another of the host's sites may differ.", "approximate_point_group": "C1", "shells": [{"nucleus": "³¹P", "count": 1, "role": "the defect's own and the one with the most spin in HSE06", "place_Å": "1.04 1.95 0.26", "neighbours": "1 O at 1.62 Å and 1 N at 1.73 Å", "spin_on_each_atom": {"HSE06": 0.684, "DD-PBE0": 0.69, "r²SCAN": 0.677, "PBEsol": 0.644}, "spin_in_its_sphere_in_HSE06": {"s": 0.018, "p": 0.389, "d": 0.011}, "isotropic_a_MHz": {"HSE06": 217, "DD-PBE0": 237, "r²SCAN": 368, "PBEsol": 150}, "axial_b_MHz": {"HSE06": 295, "DD-PBE0": 298, "r²SCAN": 294, "PBEsol": 273}, "principal_values_in_HSE06_MHz": [806, -96.1, -59.1], "axis_of_b_in_HSE06": "0.23 0.06 0.97"}, {"nucleus": "³¹P", "count": 1, "role": "the defect's own", "place_Å": "-1.15 -2.35 -0.12", "from_the_nearest_atom_with_the_most_spin_Å": 4.84, "neighbours": "3 N at 1.53 to 1.69 Å and 1 O at 1.59 Å", "spin_on_each_atom": {"HSE06": 0.0, "DD-PBE0": 0.0, "r²SCAN": 0.0, "PBEsol": 0.0}, "isotropic_a_MHz": {"HSE06": -0.28, "DD-PBE0": -0.27, "r²SCAN": -0.39, "PBEsol": -0.17}, "axial_b_MHz": {"HSE06": 0.24, "DD-PBE0": 0.24, "r²SCAN": 0.24, "PBEsol": 0.24}, "principal_values_in_HSE06_MHz": [-0.52, -0.51, 0.2], "axis_of_b_in_HSE06": "0.44 0.90 0.05"}, {"nucleus": "²⁹Si", "count": 1, "place_Å": "-1.13 1.51 2.25", "from_the_nearest_atom_with_the_most_spin_Å": 2.98, "neighbours": "1 O at 1.63 Å and 3 N at 1.71 to 1.74 Å", "spin_on_each_atom": {"HSE06": 0.013, "DD-PBE0": 0.013, "r²SCAN": 0.013, "PBEsol": 0.015}, "spin_in_its_sphere_in_HSE06": {"s": 0.006, "p": 0.006, "d": 0.001}, "isotropic_a_MHz": {"HSE06": -55.2, "DD-PBE0": -54.4, "r²SCAN": -57.6, "PBEsol": -59.1}, "axial_b_MHz": {"HSE06": -2.66, "DD-PBE0": -2.65, "r²SCAN": -2.67, "PBEsol": -2.65}, "principal_values_in_HSE06_MHz": [-60.5, -52.7, -52.3], "axis_of_b_in_HSE06": "-0.25 -0.28 0.93"}, {"nucleus": "¹⁷O", "count": 1, "place_Å": "1.72 0.48 0.29", "from_the_nearest_atom_with_the_most_spin_Å": 1.62, "neighbours": "1 P at 1.62 Å and 1 Si at 1.64 Å", "spin_on_each_atom": {"HSE06": 0.088, "DD-PBE0": 0.087, "r²SCAN": 0.091, "PBEsol": 0.091}, "spin_in_its_sphere_in_HSE06": {"s": 0.002, "p": 0.059}, "isotropic_a_MHz": {"HSE06": -15.2, "DD-PBE0": -16.4, "r²SCAN": -23.0, "PBEsol": -9.03}, "core's_part_of_a_in_HSE06_MHz": 11.0, "axial_b_MHz": {"HSE06": -13.9, "DD-PBE0": -13.9, "r²SCAN": -14.0, "PBEsol": -13.7}, "principal_values_in_HSE06_MHz": [-43.0, -2.52, -0.14], "axis_of_b_in_HSE06": "0.12 0.20 0.97", "quadrupole_coupling_eQVzz/h_MHz": {"HSE06": -5.53, "DD-PBE0": -5.59, "r²SCAN": -5.38, "PBEsol": -5.15}, "η_in_HSE06": 0.47}, {"nucleus": "¹⁷O", "count": 1, "place_Å": "1.66 4.03 2.56", "from_the_nearest_atom_with_the_most_spin_Å": 3.16, "neighbours": "2 Si at 1.62 Å", "spin_on_each_atom": {"HSE06": 0.038, "DD-PBE0": 0.038, "r²SCAN": 0.039, "PBEsol": 0.041}, "spin_in_its_sphere_in_HSE06": {"s": 0.002, "p": 0.015}, "isotropic_a_MHz": {"HSE06": -15.3, "DD-PBE0": -15.3, "r²SCAN": -17.5, "PBEsol": -15.9}, "core's_part_of_a_in_HSE06_MHz": 2.5, "axial_b_MHz": {"HSE06": -3.48, "DD-PBE0": -3.46, "r²SCAN": -3.85, "PBEsol": -3.67}, "principal_values_in_HSE06_MHz": [-22.2, -11.8, -11.8], "axis_of_b_in_HSE06": "0.12 0.79 0.60", "quadrupole_coupling_eQVzz/h_MHz": {"HSE06": -5.54, "DD-PBE0": -5.58, "r²SCAN": -5.31, "PBEsol": -5.2}, "η_in_HSE06": 0.27}, {"nucleus": "²⁹Si", "count": 1, "place_Å": "-1.23 3.21 -0.18", "from_the_nearest_atom_with_the_most_spin_Å": 2.63, "neighbours": "1 O at 1.62 Å and 3 N at 1.71 to 1.74 Å", "spin_on_each_atom": {"HSE06": 0.017, "DD-PBE0": 0.017, "r²SCAN": 0.017, "PBEsol": 0.021}, "spin_in_its_sphere_in_HSE06": {"s": 0.001, "p": 0.003, "d": 0.004}, "isotropic_a_MHz": {"HSE06": -9.66, "DD-PBE0": -9.28, "r²SCAN": -10.6, "PBEsol": -11.7}, "axial_b_MHz": {"HSE06": -1.23, "DD-PBE0": -1.18, "r²SCAN": -1.34, "PBEsol": -1.49}, "principal_values_in_HSE06_MHz": [-12.1, -9.22, -7.65], "axis_of_b_in_HSE06": "0.50 0.86 0.12"}, {"nucleus": "¹⁴N", "count": 1, "place_Å": "-0.64 1.78 0.63", "from_the_nearest_atom_with_the_most_spin_Å": 1.73, "neighbours": "2 Si at 1.71 to 1.74 Å and 1 P at 1.73 Å", "spin_on_each_atom": {"HSE06": 0.07, "DD-PBE0": 0.069, "r²SCAN": 0.071, "PBEsol": 0.073}, "spin_in_its_sphere_in_HSE06": {"s": 0.001, "p": 0.031}, "isotropic_a_MHz": {"HSE06": 1.86, "DD-PBE0": 2.15, "r²SCAN": 5.09, "PBEsol": -0.12}, "core's_part_of_a_in_HSE06_MHz": -2.7, "axial_b_MHz": {"HSE06": 3.17, "DD-PBE0": 3.16, "r²SCAN": 3.22, "PBEsol": 3.19}, "principal_values_in_HSE06_MHz": [8.21, -1.81, -0.82], "axis_of_b_in_HSE06": "0.43 0.28 0.86", "quadrupole_coupling_eQVzz/h_MHz": {"HSE06": -2.58, "DD-PBE0": -2.62, "r²SCAN": -2.56, "PBEsol": -2.37}, "η_in_HSE06": 0.51}, {"nucleus": "²⁹Si", "count": 1, "place_Å": "0.07 4.27 -2.58", "from_the_nearest_atom_with_the_most_spin_Å": 3.8, "neighbours": "1 O at 1.63 Å and 3 N at 1.70 to 1.74 Å", "spin_on_each_atom": {"HSE06": 0.001, "DD-PBE0": 0.001, "r²SCAN": 0.001, "PBEsol": 0.002}, "spin_in_its_sphere_in_HSE06": {"p": 0.001}, "isotropic_a_MHz": {"HSE06": -3.92, "DD-PBE0": -3.68, "r²SCAN": -4.27, "PBEsol": -5.41}, "axial_b_MHz": {"HSE06": -0.53, "DD-PBE0": -0.52, "r²SCAN": -0.54, "PBEsol": -0.58}, "principal_values_in_HSE06_MHz": [-4.97, -3.44, -3.35], "axis_of_b_in_HSE06": "-0.05 0.81 -0.58"}], "agreement_between_methods": {"about": "Each is against HSE06. The overlap is 1 − Σ|s − s′|/Σ(|s| + |s′|) over all atoms, and is 1 where their spins are the same. The counts and the mean are over the shells above that have a principal value of 5 MHz or more in HSE06, and the mean is of the changes' sizes, in the principal value whose axis lies nearest to that of HSE06's largest.", "DD-PBE0": {"overlap_of_the_atoms'_spins": 0.99, "shells_with_the_same_sign_of_a": "6 of 6", "same_strongest_shell": true, "mean_change_in_the_largest_principal_value_percent": 2}, "r²SCAN": {"overlap_of_the_atoms'_spins": 0.99, "shells_with_the_same_sign_of_a": "6 of 6", "same_strongest_shell": true, "mean_change_in_the_largest_principal_value_percent": 17}, "PBEsol": {"overlap_of_the_atoms'_spins": 0.96, "shells_with_the_same_sign_of_a": "5 of 6", "same_strongest_shell": true, "mean_change_in_the_largest_principal_value_percent": 14}}, "host_crystal": {"space_group": "Cmc2_1", "primitive_cell_Å": ["0.0000 0.0000 4.8559", "4.4423 2.7505 0.0000", "-4.4423 2.7505 0.0000"], "supercell_matrix": [[-2, 2, 1], [-2, -2, -1], [0, -2, 1]], "nearest_image_Å": 13.5}, "run_times": ["a rough start in PBEsol or PBEsol+U, an HSE06 relaxation, and the couplings in HSE06 and then in the three other methods, in VASP (160 atoms): 5,922 s on 16 vCPUs (AMD EPYC)."]}